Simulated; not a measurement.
{"subject": "Diffusion of one Ge adatom on Si(111), with one F on each top Si atom", "series": ["Adatoms on Si(111), with one F on each top Si atom, in which the adatom changes"], "substrate": "The cell has F₉H₉Si₅₄ and one adatom, in 11.53 × 11.53 Å at 120°, and is 25.6 Å high. The slab was cut from the bulk crystal, with 3 bilayers and an H-capped back. The lowest bilayer and its H are held. Its lattice constants are r²SCAN+rVV10's. The full, ordered layer is an idealised ending. The clean slab was relaxed in each semilocal method, also from one random shake, which found nothing lower by over 0.02 eV.", "method": {"r²SCAN+rVV10": "Plane-wave PAW in the DFT code, with a cutoff of 570 eV (the middle of a smooth one), 2 × 2 k-points centred on Γ, Gaussian smearing of 0.01 eV extrapolated to zero, and a dipole correction. Spin is collinear, with a free moment. Each site and saddle is converged to 0.03 eV/Å on DFT's own forces, and each saddle's DFT curvature along its path is negative or nearly zero, unless a doubt says otherwise. Forces had an SCF tolerance of 1e-6 eV an atom, which is looser than the default. Each energy had the default, and the program's search for lower electronic states.", "rev-vdW-DF2": "Converged in the same way in the same cell, with a cutoff of 510 eV. Its points began at r²SCAN+rVV10's, and it had no search of its own for other sites or paths.", "PBEsol": "Converged in the same way in the same cell, with a cutoff of 510 eV. r²SCAN+rVV10's points didn't give its barriers, so it had a search of its own, from those paths.", "HSE06+D3(BJ)": "Single points on r²SCAN+rVV10's structures, at 510 eV, with the search for lower electronic states. D3 has its published weights, under which its coefficients can jump along a path, so the barriers are HSE06's without it. Only each route's highest saddle was repeated.", "search": "The learned potential PET-MAD-S v1.6.0, corrected to this case's 31 r²SCAN+rVV10 points, proposed the structures. From 8 unlike places it found 1 site and traced 2 paths between sites. Exchange with the surface's atoms isn't covered. Every energy here is DFT's, but which sites a saddle joins, and the stability of each point in other directions, rest on that corrected potential. Two uncorrected potentials also relaxed starts on and between the surface's caps. DFT tried 4 proposals of theirs, which gave no site under the lowest until then. Routes that stop at a minimum beneath the surface weren't sought.", "left_out": "The energies have no zero-point or thermal part, and no spin–orbit coupling. The cell is neutral, and the surface has no defects but those named."}, "known_errors": ["Against 87 measured barriers on flat faces, mostly of metals, r²SCAN+rVV10's median error is 26% (0.08 eV), more often too high than too low, which misses our mark of 20%. Between cases that share an adatom or a substrate and differ by over 0.1 eV, it has the right order in 169 of 186 pairs, with a mean error of 47% of the mean difference. The measurements have errors too, and those of different laboratories sometimes differ severalfold. Only 9 of them aren't on metals (Ge(001), Si(001), TiO2(110), graphene), and there the median error is 31% (0.09 eV), or 26% in PBEsol.", "Against 26 measured adsorption energies of metal atoms, nearly all on metals, r²SCAN+rVV10's median error is 26% (0.53 eV; always guessing the measured median gives 15%), and it binds too strongly in 21. That misses our mark of 10%.", "A harder search from other starts, begun on another potential, was made for 19 random cases of this sort (4 slower ones, on the less symmetric faces above all, had not ended, and may do worse). It changed 1 of 18 barriers by over 0.03 eV (+0.12 eV), and 3 more had a value in only one of the searches. Rearranged structures are only met by chance, and it met one over 0.1 eV below the usual search's lowest in 4 of those cases. In one its lowest site was 0.1 eV (3%) lower.", "Thicker or wider slabs of this sort weren't tried with an adatom."], "meanings": "An adsorption energy is from the clean slab and the free atom, and is negative where the atom binds. A barrier for hopping is the highest saddle on the lowest route that was found from the adatom's lowest site to a copy of it, less that site's energy. A structure counts as rearranged, and not as a site, if an atom of the slab has left its place, or if the adatom lies over 2 Å below where it would touch the slab from above (by covalent radii). The capping F isn't counted in that height, so a site may lie between the caps or under them. At a site no such F has come off the slab.", "doubts": ["Some of these results are doubtful; see the notes after them."], "energies_eV": {"barrier for hopping, in the easiest direction": {"r²SCAN+rVV10": 0.176, "rev-vdW-DF2": 0.161, "PBEsol": 0.192, "HSE06": 0.165}, "adsorption energy": {"r²SCAN+rVV10": -0.89, "rev-vdW-DF2": -0.963, "PBEsol": -1.212, "HSE06+D3(BJ)": -0.909}, "adsorption energy in the rearranged structure": {"r²SCAN+rVV10": -2.109}}, "agreement_between_methods": ["The barrier for hopping spans 0.031 eV among these 4 methods, or 18% of their mean size.", "The adsorption energy spans 0.322 eV among these 4 methods, or 32% of their mean size.", "They agree on the sign of each energy that more than one of them gives."], "rates_per_second": {"about": "At 25, 100, 250 and 400 °C, for crossing one copy of that saddle from the site that its barrier counts from, by transition-state theory with no tunnelling or recrossing. Every method takes r²SCAN+rVV10's prefactors, which treat the adatom alone, on a held slab, as a quantum harmonic oscillator. The prefactors haven't been checked against measurements, and an error of 0.1 eV in a barrier changes a rate 49-fold at 25 °C and 5.6-fold at 400 °C.", "hopping, in the easiest direction": {"prefactor": "1.7e12, 1.7e12, 1.7e12, 1.7e12 (from vibrations of 1.5, 2.6 and 2.8 THz at the site, and 1.8 and 3.6 THz across the saddle)", "note": "The barrier is under 3 kT from 400 °C in rev-vdW-DF2 and HSE06. The motion is then no longer by separate hops, and the rate is only a scale.", "r²SCAN+rVV10": "1.8e9, 7.0e9, 3.4e10, 8.0e10", "rev-vdW-DF2": "3.2e9, 1.1e10, 4.7e10, 1.0e11", "PBEsol": "9.4e8, 4.2e9, 2.4e10, 6.1e10", "HSE06": "2.7e9, 9.8e9, 4.3e10, 9.7e10", "fastest_over_slowest": "3.3, 2.6, 2, 1.7"}}, "routes_in_r²SCAN+rVV10": {"barrier for hopping, in the easiest direction": "Routes of this height span the whole plane. On the corrected potential one of them has 2 moves, of 2.1 and 1.8 Å, and advances by (1.9, -3.3) Å."}, "sites_and_saddles_in_r²SCAN+rVV10": {"lowest site": {"nearest_neighbours_A": "2 F at 2.36, 1 Si at 2.92, 2 Si at 3.05", "height_over_the_clean_slab's_outermost_atom_A": 0.65, "most_displaced_atom_of_the_slab": "F, by 0.34 Å", "adatom's_Hirshfeld_moment_muB": 1.15, "cell's_moment_muB": 2.0, "highest_filled_and_lowest_empty_level_at_the_sampled_k_points_from_the_vacuum_eV": {"r²SCAN+rVV10": [-5.38, -4.98], "HSE06+D3(BJ)": [-5.55, -4.89]}, "atoms_around_the_adatom_A": "Ge 0.00 0.00 0.00; F 1.25 -1.89 -0.65; F -1.01 2.03 -0.65; Si -0.81 -0.46 -2.77; Si 1.14 -1.65 -2.29; Si -0.86 1.82 -2.29; F -2.95 -1.70 -0.61; F 3.06 1.77 -0.63; Si -2.78 -1.60 -2.21; Si 3.00 1.73 -2.24"}, "saddle of the hop": {"energy_over_the_lowest_site_eV": 0.176, "nearest_neighbours_A": "1 F at 2.18, 1 F at 2.93, 1 F at 2.94, 1 Si at 2.97", "height_over_the_clean_slab's_outermost_atom_A": 0.78, "most_displaced_atom_of_the_slab": "F, by 0.41 Å", "adatom's_Hirshfeld_moment_muB": 1.27, "cell's_moment_muB": 2.0, "highest_filled_and_lowest_empty_level_at_the_sampled_k_points_from_the_vacuum_eV": {"r²SCAN+rVV10": [-5.29, -4.98], "HSE06+D3(BJ)": [-5.5, -4.93]}, "adatom's_rough_share_of_the_motion_along_the_path": 0.9, "atoms_around_the_adatom_A": "Ge 0.00 0.00 0.00; F 0.00 -2.03 -0.80; F 2.02 1.98 -0.77; F -2.03 1.99 -0.77; Si 0.00 -1.68 -2.45; Si 1.93 1.76 -2.37; Si -1.93 1.76 -2.37; Si 1.91 -0.48 -3.05; Si -1.91 -0.48 -3.05"}, "rearranged structure": {"energy_over_the_lowest_site_eV": -1.219, "nearest_neighbours_A": "1 F at 1.75, 1 Si at 2.54", "height_over_the_clean_slab's_outermost_atom_A": 1.03, "most_displaced_atom_of_the_slab": "F, by 1.95 Å, with its neighbours 1 Ge at 1.75 Å", "adatom's_Bader_charge_e": 0.98, "adatom's_Hirshfeld_moment_muB": 0.0, "highest_filled_and_lowest_empty_level_at_the_sampled_k_points_from_the_vacuum_eV": {"r²SCAN+rVV10": [-6.15, -4.97]}, "atoms_around_the_adatom_A": "Ge 0.00 0.00 0.00; F -1.51 0.85 0.26; Si -0.23 0.09 -2.53; F 3.51 0.12 -1.04; F 1.62 -3.15 -1.04; F 1.63 3.31 -1.03; F -2.10 -3.13 -1.03; Si 1.65 1.19 -3.42; Si -0.23 -2.08 -3.42; Si -2.14 1.20 -3.34"}}, "in_the_other_searches": {"PBEsol": {"lowest site": {"nearest_neighbours_A": "2 F at 2.27, 1 Si at 2.70, 2 Si at 2.92", "size_of_the_adatom's_moment_muB": 0.59}, "saddle of the easiest hop": {"nearest_neighbours_A": "1 F at 2.17, 1 Si at 2.72, 2 F at 2.81, 1 Si at 2.97", "size_of_the_adatom's_moment_muB": 0.93}}}, "clean_surface": {"band_edges_on_a_Γ_centred_3x3_mesh_from_the_vacuum_eV": {"r²SCAN+rVV10": [-6.69, -5.53], "HSE06+D3(BJ)": [-7.07, -5.48]}, "the_same_at_the_k_points_of_the_adatom's_runs,_which_can_miss_the_edges": {"r²SCAN+rVV10": [-6.69, -5.53], "HSE06+D3(BJ)": [-7.07, -5.47]}}, "free_atom": {"moment_muB": {"r²SCAN+rVV10": 2.0, "rev-vdW-DF2": 2.0, "PBEsol": 2.0, "HSE06+D3(BJ)": 2.0}}, "notes_on_the_results": {"doubts": ["r²SCAN+rVV10 converged on a lower minimum than the one given, which the search's last paths don't include, so it may have missed a lower site.", "The search met a structure in which the atom has gone beneath the surface, or displaced or reacted with its atoms, and which is 1.22 eV lower in r²SCAN+rVV10 and 1.10 eV lower in PBEsol. So any barriers are those of a metastable adatom, and the barrier to that structure, which wasn't calculated, may be lower."]}, "run_times": ["r²SCAN+rVV10 relaxation of a clean slab (72 atoms): 74 s on 16 vCPUs (AMD EPYC).", "search for sites and paths on the learned potential PET-MAD-S v1.6.0 (73 atoms): 170 s on 8 vCPUs (AMD EPYC).", "r²SCAN+rVV10 single points that steer the search in the DFT code, 9 runs (73 atoms): 11 to 36 s each on one H100.", "search for sites and paths on the learned potential PET-MAD-S v1.6.0, corrected to the DFT points so far, 7 runs (73 atoms): 116 to 217 s each on 8 vCPUs (AMD EPYC).", "r²SCAN+rVV10 points that settle a minimum, and its search for lower states, in the DFT code, 5 runs (73 atoms): 28 to 101 s each on one H100.", "r²SCAN+rVV10 points that settle a saddle, and its search for lower states, in the DFT code, 3 runs (73 atoms): 52 to 104 s each on one H100.", "search for sites between the caps, on the learned potential PET-MAD-S v1.6.0 (73 atoms): 97 s on 16 vCPUs (AMD EPYC).", "search for sites between the caps, on the learned potential PET-OMat-S v1.0.0 (73 atoms): 57 s on 16 vCPUs (AMD EPYC).", "r²SCAN+rVV10 single point of a clean slab, with the search for lower states, in the DFT code (72 atoms): 52 s on 16 vCPUs (AMD EPYC).", "r²SCAN+rVV10 states of a free atom in the DFT code (1 atoms): 449 s on 8 vCPUs (Intel Xeon).", "r²SCAN+rVV10 single point of a clean slab, for its band edges, in the DFT code (72 atoms): 9 s on one H200.", "r²SCAN+rVV10 single points for the adatom's vibrations in the DFT code, 2 runs (73 atoms): 25 to 33 s each on one H100.", "rev-vdW-DF2 relaxation of a clean slab, 2 runs (72 atoms): 16 to 64 s each on 16 vCPUs (AMD EPYC).", "rev-vdW-DF2 single point of a clean slab, with the search for lower states, in the DFT code (72 atoms): 41 s on 16 vCPUs (AMD EPYC).", "rev-vdW-DF2 states of a free atom in the DFT code (1 atoms): 90 s on 8 vCPUs (AMD EPYC).", "rev-vdW-DF2 points that settle a minimum, and its search for lower states, in the DFT code (73 atoms): 29 s on one H100.", "rev-vdW-DF2 points that settle a saddle, and its search for lower states, in the DFT code, 2 runs (73 atoms): 36 to 55 s each on one H100.", "PBEsol relaxation of a clean slab, 2 runs (72 atoms): 12 to 57 s each on 16 vCPUs (AMD EPYC).", "PBEsol single point of a clean slab, with the search for lower states, in the DFT code (72 atoms): 44 s on 16 vCPUs (AMD EPYC).", "PBEsol states of a free atom in the DFT code (1 atoms): 46 s on 8 vCPUs (AMD EPYC).", "PBEsol points that settle a minimum, and its search for lower states, in the DFT code, 3 runs (73 atoms): 25 to 55 s each on one H100.", "PBEsol points that settle a saddle, and its search for lower states, in the DFT code, 3 runs (73 atoms): 36 to 54 s each on one H100.", "PBEsol single points that steer the search in the DFT code, 2 runs (73 atoms): 14 to 21 s each on one H100.", "HSE06+D3(BJ) single point of a clean slab, with the search for lower states, in the DFT code (72 atoms): 25 s on one H200.", "HSE06+D3(BJ) states of a free atom in the DFT code (1 atoms): 131 s on 8 vCPUs (Intel Xeon).", "HSE06+D3(BJ) single point of a clean slab, for its band edges, in the DFT code (72 atoms): 13 s on one H200.", "HSE06+D3(BJ) single points, with the search for lower states, in the DFT code (73 atoms): 49 s on one H100."]}